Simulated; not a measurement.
{"formula": "Co28Ni", "space_group": "I-43m", "property": "relaxed structure and formation energy", "method": {"name": "r²SCAN", "program": "dft", "known_error": "On magnetic metals in our tests, it missed measured formation enthalpies by 0.08 eV per atom and volumes by 2% on average. Its competing phases and elements may have used any of our builds. Put on one zero, their energies agreed within 0.13 meV per atom in nine of ten, but about one magnetic run in fifty ended in another state."}, "notes": ["A learned potential took the relaxation's first steps, and DFT finished it. No distortion of lower symmetry was looked for, except any that an order of spins or orbitals brings, so the crystal may be unstable against one.", "The hull is built from a list of measured and predicted phases of these elements, in the same method. Most of those were relaxed by a learned potential and then loosely by DFT, which in a few left the potential's cell as it was.", "In our tests the cohesive energies of 22 transition metals missed by 0.4 eV per atom on average, and a compound carries its elements' errors in proportion.", "The states at the Fermi level are averaged over about 0.1 eV.", "A label such as Co1 counts that element's sites, in the structure's order.", "The formation energy is relative to ferromagnetic fcc Co (lower in r²SCAN than its usual form) and ferromagnetic fcc Ni.", "Our list of phases has no other structure of this formula, so none was compared.", "r²SCAN puts the magnetic metals Cr, Fe and Co too low in energy beside many of their compounds, so one that has been made can seem unstable, most of all where that element is among its competing phases. In our tests, the formation energies of CoSb, Co₂P, Zr₂Co, HfCo₂, FeGe, FeSi and Cr₃Si lay about 0.1 to 0.2 eV per atom above measured ones, but those of Pt's alloys with Cr or Fe (CrPt₃, FePt, FePt₃ and Fe₃Pt) lay about as far below.", "r²SCAN can give a metal moments that are too large, or that the real one lacks, and can choose the wrong order."], "values": {"formation_energy_eV_per_atom": 0.045, "energy_above_hull_meV_per_atom": 48, "cohesive_energy_eV_per_atom": 4.68, "band_gap_eV": 0.0, "states_at_fermi_level_per_eV_per_atom": 0.77, "unenhanced_sommerfeld_coefficient_mJ_per_K2_per_mol_of_atoms": 1.82, "density_g_per_cm3": 9.01, "volume_Å3_per_atom": 10.86, "magnetic_order": "ferromagnetic", "kind_of_order_is_decided_in_this_method": true, "net_moment_μB_per_formula_unit": 51.92, "dimensions_of_bonding": 3, "is_polar": false, "nearest_neighbours_Å": {"Co–Co": 2.2, "Co–Ni": 2.65}, "neighbours": {"Co1": "15 Co at 2.44 to 2.87 Å and 1 Ni at 2.67 Å", "Co2": "11 Co at 2.20 to 2.80 Å and 1 Ni at 2.65 Å [distorted icosahedron]", "Co3": "13 Co at 2.31 to 2.87 Å", "Ni": "16 Co (12 at 2.65 and 4 at 2.67 Å)"}, "lowest_mixture_of_other_formulas": [{"formula": "Co", "share_of_atoms": 0.862}, {"formula": "Co3Ni", "space_group": "P6_3/mmc", "share_of_atoms": 0.138, "formation_energy_eV_per_atom": -0.021, "structure_is_from": "the Materials Project"}], "energy_above_that_mixture_meV_per_atom": 48}, "structure": {"cell": {"a": 8.573}, "sites": [["Co", "8c", 0.1801, 0.1801, 0.1801], ["Co", "24g", 0.0907, 0.0907, 0.7184], ["Co", "24g", 0.1423, 0.1423, 0.4595], ["Ni", "2a", 0, 0, 0]], "relaxed_in": "r²SCAN", "before_relaxation": {"source": "a calculated one from the Open Quantum Materials Database", "space_group": "I-43m", "cell": {"a": 8.569}, "sites": [["Co", "8c", 0.1798, 0.1798, 0.1798], ["Co", "24g", 0.0908, 0.0908, 0.7185], ["Co", "24g", 0.142, 0.142, 0.4602], ["Ni", "2a", 0, 0, 0]]}}, "run_times": {"relaxation_and_ground_state": ["The learned potential PET-OMat, first guess at the structure, which DFT may not use (29 atoms): 11 s on 4 vCPUs (AMD EPYC).", "r²SCAN single point, 12 runs: from 19 s (29 atoms, 6×6×6 k-mesh, light settings) to 4.2 min (29 atoms, 6×6×6 k-mesh, spin-polarised, light settings) on 4 vCPUs, summing to 24 min.", "r²SCAN single point, 4 runs (spin-polarised): from 30 s (29 atoms, 6×6×6 k-mesh, light settings) to 1.9 min (29 atoms, 7×7×7 k-mesh) on 16 vCPUs, summing to 3.7 min.", "r²SCAN relaxation (29 atoms, 5×5×5 k-mesh, spin-polarised, 5 steps): 5 s on one H100 GPU.", "r²SCAN relaxation, 2 runs (29 atoms, 5×5×5 k-mesh, spin-polarised): 71 s (2 steps) and 5.1 min (7 steps) on 4 vCPUs (Intel Xeon 6975P-C).", "r²SCAN single point with band energies (29 atoms, 7×7×7 k-mesh, bands at 47 k-points, spin-polarised): 7.3 min on 4 vCPUs (Intel Xeon Platinum 8259CL).", "Together these used 3.5 vCPU-hours and 5 s of an H100."]}}